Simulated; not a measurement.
{"step": "C2H6* → 2 CH3*", "face": "CsCl-type RuSi(110)", "about": "Part of a network of reactions for the thermal atomic layer deposition of RuSi on itself. The slab was cut from the crystal at rev-vdW-DF2's lattice (a = 2.931 Å), and is 6.3 Å thick, with its lowest 50% of atoms held and Ru and Si outermost. In rev-vdW-DF2 it had the lowest surface energy of 8 endings of 5 low-index faces that aren't polar, each in its smallest cell, at chemical potentials midway between those of the film's equilibria with its two neighbouring solids. In rev-vdW-DF2's tests of this slab with Cl, CO and an adatom, a finer k-mesh than the energies' moved an energy of adsorption by up to 0.03 eV (1.5%), a wider cell (where the site was the same) by 0.02 eV (1.1%), and more held layers by 0.04 eV (2.2%), where the percentages are of those energies' mean size. The film is taken to be this form of the crystal, though it may grow in another, or be amorphous.", "method": "Plane-wave PAW DFT in our DFT code. rev-vdW-DF2 made the structures and vibrations, from starts that learned potentials proposed, and r²SCAN+rVV10, optB88-vdW and RPBE are single points on those structures. optB88-vdW is close kin to rev-vdW-DF2, so their agreement shows little, and RPBE has no dispersion, so it binds large fragments too weakly. A star marks what is adsorbed. Each fragment is alone in its cell on a clean face, where a film that grows is crowded and rough. Energies are electronic, with no zero-point energy unless they say so. The slab is Ru32Si32, with its lowest 32 atoms held, in a cell of 0.97 nm² by 25 Å, with a dipole correction. Its k-mesh is 2×2 shifted for structures and 3×3 for energies, which are extrapolated from a Gaussian smearing of 0.2 eV. Each energy had a search for lower electronic states. rev-vdW-DF2's also tested for a magnet, and the other methods have spin only where it found one. Wavenumbers are with the slab held still, so by the reduced mass the stretch of a bond to one of its atoms is too low, by up to about half where that atom is much the lighter. Reactants and products are each at their lowest found, and apart, from runs that aren't among those timed here. Free molecules and solids were relaxed in rev-vdW-DF2 too, in cells and meshes of their own, and each method has one cutoff for them and the slab. Atoms count as bonded within 1.22 times the sum of their covalent radii plus 0.1 Å, and hollows of different stacking aren't told apart.", "search": "The learned potential PET-MAD began 18 scans and 40 guesses with the bonds half made, and refined the lowest, which it also tried at 24 other places. Another learned potential climbed from 32 copies of the lowest tops. DFT tried 3 of the lowest paths, and a lower one may exist. Moves between sites and conformers are taken to be faster than the step. One calculator jumped between all these structures, which is the likely cause of any warning on its trajectory's energy.", "known_errors": ["Against 15 barriers of small molecules on Ru, Rh, Ir and NiAl, derived from measurements (three are those of functionals that match molecular beams, one of them RPBE), the mean absolute error was 0.41 eV (46% of the mean size) in rev-vdW-DF2, 0.50 (55%) in r²SCAN+rVV10, 0.35 (39%) in optB88-vdW and 0.16 (18%) in RPBE. On average rev-vdW-DF2 put the 7 from the gas 0.56 eV (77%) too low, the 5 splittings on the surface 0.29 eV (31%) too low and the 3 recombinations 0.28 eV (22%) too high. In rev-vdW-DF2, 29 differences between them of over 0.2 eV (0.87 on average) were 58% off, and 86% had the right sign. So rev-vdW-DF2 missed our pass mark (0.2 eV and 25%, with differences under 50% off and 85% right in sign). RPBE met it. Trends between faces are barely tested. No measured case had a halogen, a precursor or a large ligand, or was on Mo or a silicide.", "A random 162 steps were searched again on PET-MAD alone, about three times as hard and from another seed. In rev-vdW-DF2 its top was over 0.1 eV lower (about 14% of a typical barrier) in 24, and that much higher in 11. Only 10 of the lower ones were converged saddles that lead to the products, and those were at most 0.5 eV lower.", "As a test of the program alone, VASP made r²SCAN+rVV10 single points on the same structures for 1099 steps of smaller fragments without spin. Its barriers differed from our DFT code's by a mean 0.004 eV (0.6% of their mean size), and by at most 0.03."], "outcome": "The top is a saddle that was converged on DFT's forces, with a negative curvature along its mode. DFT relaxations from its two sides gave the structures before and after it. Those could stop at 0.05 eV/Å, so either may be a shelf and no true minimum.", "top_above_the_reactants_eV": {"rev-vdW-DF2": 2.54, "r²SCAN+rVV10": 2.69, "optB88-vdW": 2.65, "RPBE": 2.97, "range": "0.43 eV, 16% of their mean size (0.15 eV without RPBE)"}, "top_above_the_free_molecule_eV": {"rev-vdW-DF2": 2.3, "r²SCAN+rVV10": 2.39, "optB88-vdW": 2.36, "RPBE": 3.16, "range": "0.86 eV, 34% of their mean size (0.09 eV without RPBE)", "signs": "agree"}, "reaction_energy_eV": {"rev-vdW-DF2": 0.78, "r²SCAN+rVV10": 0.83, "optB88-vdW": 0.81, "RPBE": 1.06, "range": "0.28 eV, 32% of their mean size (0.05 eV without RPBE)", "signs": "agree"}, "rates": {"about": "By transition-state theory, at kT/h over the highest in free energy of the top and the two sides, with no tunnelling, diffusion or count of equivalent paths. Where two fragments meet, a constant is per site, and is to be multiplied by both coverages. The adsorbate's atoms vibrate harmonically on a rigid slab, with imaginary modes and those under 50 cm⁻¹ raised to that, which understates the entropy of what is loosely bound.", "°C": [200, 300, 400], "forward": {"rev-vdW-DF2_zero_point_change_to_the_top_eV": -0.11, "rev-vdW-DF2_prefactor_over_the_top_at_300_°C_per_s": "8.1e+10", "log10_rate_constant_per_s": {"rev-vdW-DF2": [-15.1, -10.5, -7.3], "r²SCAN+rVV10": [-16.6, -11.8, -8.4], "optB88-vdW": [-16.2, -11.5, -8.1], "RPBE": [-19.6, -14.3, -10.5], "range": [4.5, 3.8, 3.2], "range_without_RPBE": [1.5, 1.3, 1.1]}}, "backward": {"rev-vdW-DF2_zero_point_change_to_the_top_eV": -0.01, "rev-vdW-DF2_prefactor_over_the_top_at_300_°C_per_s": "1.1e+11", "log10_rate_constant_per_s": {"rev-vdW-DF2": [-7.6, -4.4, -2.2], "r²SCAN+rVV10": [-8.7, -5.3, -2.9], "optB88-vdW": [-8.4, -5.0, -2.7], "RPBE": [-9.2, -5.7, -3.3], "range": [1.6, 1.3, 1.1], "range_without_RPBE": [1.1, 0.9, 0.7]}}, "from_the_gas": {"about": "Of an ideal gas that is trapped at every collision, and then either leaves or takes this step, on 15 sites a nm².", "collisions_per_site_and_s_at_10_Pa": [15000.0, 13000.0, 12000.0], "log10_chance_per_collision": {"rev-vdW-DF2": [-26.9, -22.7, -19.7], "r²SCAN+rVV10": [-28.0, -23.5, -20.4], "optB88-vdW": [-27.6, -23.2, -20.1], "RPBE": [-36.1, -30.3, -26.1], "range": [9.2, 7.6, 6.4], "range_without_RPBE": [1.1, 0.8, 0.7]}}}, "in_rev-vdW-DF2": {"apart": {"C2H6*": "no bond to the slab", "CH3*": "C to 1 Ru"}, "along_the_path": {"before": {"eV_against_the_top_on_the_structures_mesh": -2.5, "parting_C1–C5_Å": 1.52, "bonded": "no bond to the slab"}, "top": {"eV_against_the_top_on_the_structures_mesh": 0.0, "parting_C1–C5_Å": 1.96, "bonded": "C to 1 Ru (×2)"}, "after": {"eV_against_the_top_on_the_structures_mesh": -1.06, "parting_C1–C5_Å": 2.74, "bonded": "C to 2 Ru (×2)"}}, "at_the_top": {"bonds_to_the_slab_Å": {"C1–Ru(s)": [2.36], "C5–Ru(s)": [2.36]}, "own_bonds_Å": {"C1–H2": 1.09, "C1–H3": 1.13, "C1–H4": 1.1, "C5–H6": 1.13, "C5–H7": 1.09, "C5–H8": 1.1}, "bader_charge_e": -0.13, "bader_charges_e": {"C1": -0.14, "H2": 0.03, "H3": -0.0, "H4": 0.04, "C5": -0.13, "H6": 0.0, "H7": 0.03, "H8": 0.04}, "work_function_eV": {"clean": 5.14, "with_it": 4.49}, "d_band_centre_of_the_bonded_atoms_when_clean_eV": -1.33, "largest_move_of_a_slab_atom_Å": 0.28, "wavenumbers_cm-1": "533i 119 131 156 297 300 324 352 762 789 866 874 1204 1231 1348 1358 1373 1393 2476 2529 2977 2992 3065 3078", "structure_Å": "C1 0.00 0.00 2.27; H2 -0.85 0.54 2.70; H3 -0.43 -0.88 1.71; H4 0.61 -0.48 3.04; C5 1.32 1.46 2.29; H6 1.73 2.34 1.73; H7 2.17 0.91 2.70; H8 0.70 1.92 3.07; Ru(s) 0.66 0.74 0.13"}}, "notes": ["In RPBE the reactant lies above the free molecule at this structure, so that method's rates here mean little.", "No barrier was sought between the gas and its adsorbed state."], "run_times": ["a search for a fragment's poses with the learned potential PET-MAD (72 atoms): 197 s on 16 vCPUs (AMD EPYC).", "a search for a step's saddles with the learned potential PET-MAD (72 atoms): 1,422 s on 16 vCPUs (AMD EPYC).", "rev-vdW-DF2 search for a saddle and its ends in our DFT code, with the learned potential PET-MAD choosing the steps (72 atoms): 787 s on 16 vCPUs (AMD EPYC).", "rev-vdW-DF2 relaxation of a slab in our DFT code (64 atoms): 22 s on 16 vCPUs (AMD EPYC).", "rev-vdW-DF2 single point on a slab in our DFT code, with a search for lower electronic states, 3 runs (64 to 72 atoms): 13 to 257 s each on 16 vCPUs (AMD EPYC).", "r²SCAN+rVV10 single point on a slab in our DFT code, with a search for lower electronic states, 2 runs (64 to 72 atoms): 79 to 150 s each on 16 vCPUs (AMD EPYC).", "optB88-vdW single point on a slab in our DFT code, with a search for lower electronic states, 2 runs (64 to 72 atoms): 22 to 49 s each on 16 vCPUs (AMD EPYC).", "RPBE single point on a slab in our DFT code, with a search for lower electronic states, 2 runs (64 to 72 atoms): 19 to 37 s each on 16 vCPUs (AMD EPYC, Intel Xeon).", "searches for saddles and their ends with a learned potential, and not DFT (72 atoms): 10 s on one shared H100.", "rev-vdW-DF2 force constants of an adsorbate by finite differences in our DFT code, 2 runs (72 atoms): 422 to 465 s each on 16 vCPUs (AMD EPYC)."]}